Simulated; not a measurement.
{"material": "amorphous Ga₀.₉Si₀.₁O₁.₅₅ on 4H-SiC", "family": "amorphous insulators on GaN and silicon carbide", "design": {"channel": "4H-SiC", "host": "Ga", "guest": "Si", "share": 0.1, "nitrogen": 0}, "what": "one periodic stack of amorphous Ga₀.₉Si₀.₁O₁.₅₅ and 4H-SiC(0001), with two interfaces", "formula": "Ga40C120H24O80Si124", "method": "Quenched from the melt with the learned potential PET-MAD, and partly relaxed in r²SCAN with the channel's inner planes held. The barriers use this stack's line-up, HSE06 edges for the channel, and dielectric-dependent PBE0 edges for the vibrating glass. The channel is two mirrored halves, whose backs are capped with hydrogen and face each other across a gap.", "check_against_measurements": {"summary": "Barriers for holes were compared with 18 photoemission values from three groups, mostly of simple oxides on GaN. A change of insulator within one group's values was 0.63 eV off, against 1.03 eV for predicting no change, but among the metal oxides alone it was hardly better than predicting no change. Barriers for electrons failed the same check (1.6 eV off, no better than no change), and oxynitrides, the interface's own dipole and the other properties are unchecked.", "properties": {"barrier for holes": {"bar": "missed, with an error in a change of 0.63 eV, where 0.5 was allowed and predicting no change gives 1.03", "least_change_taken_as_resolved": "0.65 eV"}}, "failed": {"barrier for electrons": "an error in a change of 1.63 eV, against a bar of 0.50 and 1.60 for predicting no change"}}, "known_limit": "Against 12 measured cases on GaN and SiC, ten of this method's conduction edges were within about 0.8 eV, as often high as low. MgO's was about 3 eV too low, and that of an oxide of Al and Ti 1.5 eV too high. So a change in the barrier for electrons between insulators was no better than predicting none.", "caveats": ["By our own rule, a cell is partly crystallised if its cations' strongest Bragg peak is over half a perfect crystal's. Glassy ones have 0.15 to 0.4 of it, and some lie between.", "The hybrid's gaps of these glasses can miss those of real films by about 2 eV either way. Silica's is 9.9 eV against a measured 8.9 (Afanas'ev and Stesmans, 2000), and MgO's barriers on GaN are 2.3 eV for holes and 0.1 for electrons, against a measured 1.2 and 2.8 (Supardan and colleagues, 2019)."], "quench_ps": 13.8, "partly_crystallised": false, "strongest_bragg_peak_of_the_cations": 0.189, "barriers_ev": {"electrons": -0.766, "holes": 2.793}, "r2scan_gap_at_one_k_point_ev": 2.048, "largest_force_left_ev_angstrom": 0.053, "structure_from_learned_potential": {"lattice_angstrom": [[9.228, 5.328, 0.0], [-9.228, 5.328, 0.0], [0.0, 0.0, 44.862]], "sites_fractional": [["Si", 0.9982, 0.4993, 0.6107], ["Si", 0.1644, 0.8325, 0.6106], ["Si", 0.9951, 0.0009, 0.6124], ["Si", 0.1613, 0.3322, 0.6107], ["Si", 0.3311, 0.6693, 0.61], ["Si", 0.331, 0.1703, 0.6108], ["Si", 0.4978, 0.5006, 0.6104], ["Si", 0.6614, 0.832, 0.6106], ["Si", 0.4983, 0.0019, 0.6109], ["Si", 0.6617, 0.3343, 0.6117], ["Si", 0.8305, 0.6657, 0.6108], ["Si", 0.827, 0.1608, 0.6125], ["C", 0.164, 0.6661, 0.5961], ["C", 0.3315, 0.0019, 0.5975], ["C", 0.1637, 0.1669, 0.5971], ["C", 0.3303, 0.5002, 0.5972], ["C", 0.4974, 0.8356, 0.5963], ["C", 0.4979, 0.3348, 0.5963], ["C", 0.6644, 0.6667, 0.5969], ["C", 0.8286, 0.9983, 0.5969], ["C", 0.6651, 0.1683, 0.5979], ["C", 0.8304, 0.4985, 0.5972], ["C", 0.9976, 0.834, 0.5977], ["C", 0.9939, 0.3296, 0.5977], ["Si", 0.1661, 0.6665, 0.5545], ["Si", 0.3331, 0.0003, 0.555], ["Si", 0.1661, 0.1666, 0.555], ["Si", 0.3328, 0.4998, 0.5549], ["Si", 0.4996, 0.8341, 0.5546], ["Si", 0.4997, 0.3336, 0.5546], ["Si", 0.6665, 0.6668, 0.5548], ["Si", 0.8326, 0.9998, 0.5551], ["Si", 0.6668, 0.1671, 0.5553], ["Si", 0.8326, 0.4994, 0.555], ["Si", 0.9996, 0.8336, 0.5553], ["Si", 0.9984, 0.3321, 0.5551], ["C", 0.1667, 0.5, 0.5408], ["C", 0.3333, 0.8333, 0.5408], ["C", 0.1667, 1.0, 0.5408], ["C", 0.3333, 0.3333, 0.5408], ["C", 0.5, 0.6667, 0.5408], ["C", 0.5, 0.1667, 0.5408], ["C", 0.6667, 0.5, 0.5408], ["C", 0.8333, 0.8333, 0.5408], ["C", 0.6667, 1.0, 0.5408], ["C", 0.8333, 0.3333, 0.5408], ["C", 0.0, 0.6667, 0.5408], ["C", 0.0, 0.1667, 0.5408], ["Si", 0.1667, 0.5, 0.4986], ["Si", 0.3333, 0.8333, 0.4986], ["Si", 0.1667, 1.0, 0.4986], ["Si", 0.3333, 0.3333, 0.4986], ["Si", 0.5, 0.6667, 0.4986], ["Si", 0.5, 0.1667, 0.4986], ["Si", 0.6667, 0.5, 0.4986], ["Si", 0.8333, 0.8333, 0.4986], ["Si", 0.6667, 1.0, 0.4986], ["Si", 0.8333, 0.3333, 0.4986], ["Si", 0.0, 0.6667, 0.4986], ["Si", 0.0, 0.1667, 0.4986], ["C", 0.1667, 0.6667, 0.4846], ["C", 0.3333, 0.0, 0.4846], ["C", 0.1667, 0.1667, 0.4846], ["C", 0.3333, 0.5, 0.4846], ["C", 0.5, 0.8333, 0.4846], ["C", 0.5, 0.3333, 0.4846], ["C", 0.6667, 0.6667, 0.4846], ["C", 0.8333, 0.0, 0.4846], ["C", 0.6667, 0.1667, 0.4846], ["C", 0.8333, 0.5, 0.4846], ["C", 0.0, 0.8333, 0.4846], ["C", 0.0, 0.3333, 0.4846], ["Si", 0.1667, 0.6667, 0.4425], ["Si", 0.3333, 0.0, 0.4425], ["Si", 0.1667, 0.1667, 0.4425], ["Si", 0.3333, 0.5, 0.4425], ["Si", 0.5, 0.8333, 0.4425], ["Si", 0.5, 0.3333, 0.4425], ["Si", 0.6667, 0.6667, 0.4425], ["Si", 0.8333, 0.0, 0.4425], ["Si", 0.6667, 0.1667, 0.4425], ["Si", 0.8333, 0.5, 0.4425], ["Si", 0.0, 0.8333, 0.4425], ["Si", 0.0, 0.3333, 0.4425], ["C", 1.0, 0.5, 0.4286], ["C", 0.1667, 0.8333, 0.4286], ["C", 0.0, 0.0, 0.4286], ["C", 0.1667, 0.3333, 0.4286], ["C", 0.3333, 0.6667, 0.4286], ["C", 0.3333, 0.1667, 0.4286], ["C", 0.5, 0.5, 0.4286], ["C", 0.6667, 0.8333, 0.4286], ["C", 0.5, 1.0, 0.4286], ["C", 0.6667, 0.3333, 0.4286], ["C", 0.8333, 0.6667, 0.4286], ["C", 0.8333, 0.1667, 0.4286], ["Si", 1.0, 0.5, 0.3864], ["Si", 0.1667, 0.8333, 0.3864], ["Si", 0.0, 0.0, 0.3864], ["Si", 0.1667, 0.3333, 0.3864], ["Si", 0.3333, 0.6667, 0.3864], ["Si", 0.3333, 0.1667, 0.3864], ["Si", 0.5, 0.5, 0.3864], ["Si", 0.6667, 0.8333, 0.3864], ["Si", 0.5, 1.0, 0.3864], ["Si", 0.6667, 0.3333, 0.3864], ["Si", 0.8333, 0.6667, 0.3864], ["Si", 0.8333, 0.1667, 0.3864], ["C", 0.1667, 0.6667, 0.3723], ["C", 0.3333, 0.0, 0.3723], ["C", 0.1667, 0.1667, 0.3723], ["C", 0.3333, 0.5, 0.3723], ["C", 0.5, 0.8333, 0.3723], ["C", 0.5, 0.3333, 0.3723], ["C", 0.6667, 0.6667, 0.3723], ["C", 0.8333, 0.0, 0.3723], ["C", 0.6667, 0.1667, 0.3723], ["C", 0.8333, 0.5, 0.3723], ["C", 0.0, 0.8333, 0.3723], ["C", 0.0, 0.3333, 0.3723], ["H", 0.1667, 0.6667, 0.3485], ["H", 0.3333, 0.0, 0.3485], ["H", 0.1667, 0.1667, 0.3485], ["H", 0.3333, 0.5, 0.3485], ["H", 0.5, 0.8333, 0.3485], ["H", 0.5, 0.3333, 0.3485], ["H", 0.6667, 0.6667, 0.3485], ["H", 0.8333, 0.0, 0.3485], ["H", 0.6667, 0.1667, 0.3485], ["H", 0.8333, 0.5, 0.3485], ["H", 0.0, 0.8333, 0.3485], ["H", 0.0, 0.3333, 0.3485], ["Si", 0.0062, 0.5024, 0.9967], ["Si", 0.1716, 0.8427, 0.9985], ["Si", 0.0076, 0.0065, 0.0013], ["Si", 0.17, 0.3377, 0.0002], ["Si", 0.3358, 0.6728, 0.9999], ["Si", 0.3407, 0.1752, 0.0012], ["Si", 0.5003, 0.5061, 0.9994], ["Si", 0.6703, 0.8399, 0.0016], ["Si", 0.5029, 0.0041, 0.9998], ["Si", 0.6724, 0.3389, 0.9986], ["Si", 0.837, 0.6772, 0.9975], ["Si", 0.8348, 0.1687, 0.0012], ["C", 0.1681, 0.6721, 0.0123], ["C", 0.3372, 0.0059, 0.0141], ["C", 0.1722, 0.1728, 0.0148], ["C", 0.335, 0.5044, 0.0143], ["C", 0.5023, 0.838, 0.0147], ["C", 0.5065, 0.3422, 0.0134], ["C", 0.6684, 0.67, 0.0135], ["C", 0.8388, 0.0046, 0.0146], ["C", 0.6698, 0.1715, 0.0143], ["C", 0.8394, 0.508, 0.0112], ["C", 0.0032, 0.8378, 0.0137], ["C", 0.0023, 0.3362, 0.0135], ["Si", 0.1664, 0.6675, 0.0551], ["Si", 0.3337, 0.0006, 0.056], ["Si", 0.1675, 0.1678, 0.0565], ["Si", 0.3337, 0.5008, 0.0561], ["Si", 0.5, 0.834, 0.0562], ["Si", 0.5014, 0.3352, 0.0558], ["Si", 0.6669, 0.6666, 0.0558], ["Si", 0.8342, 0.0008, 0.0565], ["Si", 0.667, 0.1676, 0.0561], ["Si", 0.8349, 0.5018, 0.0547], ["Si", 0.0004, 0.8334, 0.0558], ["Si", 0.0004, 0.3343, 0.0558], ["C", 0.1667, 0.5, 0.07], ["C", 0.3333, 0.8333, 0.07], ["C", 0.1667, 1.0, 0.07], ["C", 0.3333, 0.3333, 0.07], ["C", 0.5, 0.6667, 0.07], ["C", 0.5, 0.1667, 0.07], ["C", 0.6667, 0.5, 0.07], ["C", 0.8333, 0.8333, 0.07], ["C", 0.6667, 1.0, 0.07], ["C", 0.8333, 0.3333, 0.07], ["C", 0.0, 0.6667, 0.07], ["C", 0.0, 0.1667, 0.07], ["Si", 0.1667, 0.5, 0.1122], ["Si", 0.3333, 0.8333, 0.1122], ["Si", 0.1667, 1.0, 0.1122], ["Si", 0.3333, 0.3333, 0.1122], ["Si", 0.5, 0.6667, 0.1122], ["Si", 0.5, 0.1667, 0.1122], ["Si", 0.6667, 0.5, 0.1122], ["Si", 0.8333, 0.8333, 0.1122], ["Si", 0.6667, 1.0, 0.1122], ["Si", 0.8333, 0.3333, 0.1122], ["Si", 0.0, 0.6667, 0.1122], ["Si", 0.0, 0.1667, 0.1122], ["C", 0.1667, 0.6667, 0.1263], ["C", 0.3333, 0.0, 0.1263], ["C", 0.1667, 0.1667, 0.1263], ["C", 0.3333, 0.5, 0.1263], ["C", 0.5, 0.8333, 0.1263], ["C", 0.5, 0.3333, 0.1263], ["C", 0.6667, 0.6667, 0.1263], ["C", 0.8333, 0.0, 0.1263], ["C", 0.6667, 0.1667, 0.1263], ["C", 0.8333, 0.5, 0.1263], ["C", 0.0, 0.8333, 0.1263], ["C", 0.0, 0.3333, 0.1263], ["Si", 0.1667, 0.6667, 0.1684], ["Si", 0.3333, 0.0, 0.1684], ["Si", 0.1667, 0.1667, 0.1684], ["Si", 0.3333, 0.5, 0.1684], ["Si", 0.5, 0.8333, 0.1684], ["Si", 0.5, 0.3333, 0.1684], ["Si", 0.6667, 0.6667, 0.1684], ["Si", 0.8333, 0.0, 0.1684], ["Si", 0.6667, 0.1667, 0.1684], ["Si", 0.8333, 0.5, 0.1684], ["Si", 0.0, 0.8333, 0.1684], ["Si", 0.0, 0.3333, 0.1684], ["C", 1.0, 0.5, 0.1823], ["C", 0.1667, 0.8333, 0.1823], ["C", 0.0, 0.0, 0.1823], ["C", 0.1667, 0.3333, 0.1823], ["C", 0.3333, 0.6667, 0.1823], ["C", 0.3333, 0.1667, 0.1823], ["C", 0.5, 0.5, 0.1823], ["C", 0.6667, 0.8333, 0.1823], ["C", 0.5, 1.0, 0.1823], ["C", 0.6667, 0.3333, 0.1823], ["C", 0.8333, 0.6667, 0.1823], ["C", 0.8333, 0.1667, 0.1823], ["Si", 1.0, 0.5, 0.2245], ["Si", 0.1667, 0.8333, 0.2245], ["Si", 0.0, 0.0, 0.2245], ["Si", 0.1667, 0.3333, 0.2245], ["Si", 0.3333, 0.6667, 0.2245], ["Si", 0.3333, 0.1667, 0.2245], ["Si", 0.5, 0.5, 0.2245], ["Si", 0.6667, 0.8333, 0.2245], ["Si", 0.5, 1.0, 0.2245], ["Si", 0.6667, 0.3333, 0.2245], ["Si", 0.8333, 0.6667, 0.2245], ["Si", 0.8333, 0.1667, 0.2245], ["C", 0.1667, 0.6667, 0.2386], ["C", 0.3333, 0.0, 0.2386], ["C", 0.1667, 0.1667, 0.2386], ["C", 0.3333, 0.5, 0.2386], ["C", 0.5, 0.8333, 0.2386], ["C", 0.5, 0.3333, 0.2386], ["C", 0.6667, 0.6667, 0.2386], ["C", 0.8333, 0.0, 0.2386], ["C", 0.6667, 0.1667, 0.2386], ["C", 0.8333, 0.5, 0.2386], ["C", 0.0, 0.8333, 0.2386], ["C", 0.0, 0.3333, 0.2386], ["H", 0.1667, 0.6667, 0.2624], ["H", 0.3333, 0.0, 0.2624], ["H", 0.1667, 0.1667, 0.2624], ["H", 0.3333, 0.5, 0.2624], ["H", 0.5, 0.8333, 0.2624], ["H", 0.5, 0.3333, 0.2624], ["H", 0.6667, 0.6667, 0.2624], ["H", 0.8333, 0.0, 0.2624], ["H", 0.6667, 0.1667, 0.2624], ["H", 0.8333, 0.5, 0.2624], ["H", 0.0, 0.8333, 0.2624], ["H", 0.0, 0.3333, 0.2624], ["O", 0.6294, 0.1799, 0.7019], ["Si", 0.5502, 0.6695, 0.845], ["O", 0.1557, 0.6612, 0.6913], ["Ga", 0.6657, 0.5143, 0.6741], ["O", 0.8359, 0.8979, 0.9171], ["O", 0.206, 0.1689, 0.9184], ["Ga", 0.309, 0.3291, 0.6727], ["Ga", 0.5126, 0.7033, 0.9473], ["O", 0.3676, 0.9364, 0.7561], ["Ga", 0.7576, 0.8055, 0.7205], ["Ga", 0.9696, 0.1351, 0.6765], ["O", 0.8349, 0.7016, 0.9613], ["Ga", 0.9383, 0.2442, 0.8182], ["Ga", 0.6935, 0.9872, 0.7803], ["O", 0.3458, 0.6772, 0.9638], ["O", 0.2662, 0.902, 0.849], ["O", 0.6592, 0.433, 0.8078], ["Ga", 0.8195, 0.2807, 0.8811], ["Ga", 0.6603, 0.9381, 0.8841], ["Ga", 0.3008, 0.7517, 0.7686], ["O", 0.3415, 0.1877, 0.6474], ["O", 0.3399, 0.6009, 0.7654], ["O", 0.4396, 0.1986, 0.7538], ["Ga", 0.079, 0.4053, 0.9324], ["O", 0.4875, 0.9318, 0.8685], ["Ga", 0.3143, 0.175, 0.8849], ["O", 0.3306, 0.0223, 0.9043], ["O", 0.6641, 0.8288, 0.7543], ["O", 0.6416, 0.8236, 0.6469], ["Si", 0.8415, 0.7487, 0.9262], ["O", 0.5626, 0.5112, 0.757], ["Ga", 0.4273, 0.3501, 0.7354], ["O", 0.8382, 0.7132, 0.7465], ["Ga", 0.1038, 0.797, 0.8225], ["O", 0.0174, 0.4889, 0.9608], ["O", 0.989, 0.0098, 0.6479], ["O", 0.2254, 0.7323, 0.807], ["O", 0.5133, 0.8553, 0.7987], ["O", 0.9794, 0.4503, 0.8989], ["O", 0.9878, 0.2144, 0.9145], ["O", 0.3024, 0.3212, 0.8014], ["O", 0.1273, 0.967, 0.7396], ["O", 0.3144, 0.4968, 0.6894], ["O", 0.5431, 0.5263, 0.8612], ["O", 0.6777, 0.8193, 0.8555], ["Ga", 0.0223, 0.765, 0.7348], ["Ga", 0.1907, 0.1553, 0.8279], ["Ga", 0.9869, 0.5038, 0.7721], ["O", 0.8239, 0.5095, 0.693], ["Si", 0.6131, 0.4774, 0.8895], ["O", 0.824, 0.154, 0.9638], ["Ga", 0.2073, 0.0243, 0.9422], ["O", 0.6748, 0.3292, 0.9625], ["Ga", 0.6588, 0.9757, 0.6729], ["O", 0.344, 0.1892, 0.9646], ["O", 0.5089, 0.0096, 0.9637], ["O", 0.6425, 0.3336, 0.6484], ["O", 0.0062, 0.5055, 0.647], ["O", 0.546, 0.6113, 0.8113], ["O", 0.336, 0.6781, 0.6464], ["O", 0.4994, 0.5038, 0.6475], ["Ga", 0.0116, 0.1441, 0.8768], ["Ga", 0.4817, 0.3973, 0.821], ["O", 0.3824, 0.234, 0.8462], ["O", 0.2461, 0.3129, 0.7416], ["Ga", 0.2232, 0.3972, 0.7735], ["O", 0.8554, 0.0678, 0.8022], ["O", 0.6952, 0.6161, 0.911], ["O", 0.4873, 0.5136, 0.9615], ["O", 0.1202, 0.0591, 0.8657], ["Ga", 0.396, 0.8266, 0.8306], ["O", 0.5216, 0.768, 0.909], ["Ga", 0.9914, 0.6584, 0.6703], ["O", 0.6923, 0.1229, 0.7572], ["Ga", 0.0197, 0.637, 0.8909], ["O", 0.5029, 0.0105, 0.6481], ["O", 0.174, 0.337, 0.9634], ["O", 0.9213, 0.603, 0.7969], ["Ga", 0.904, 0.0598, 0.9412], ["O", 0.1635, 0.9879, 0.8036], ["O", 0.3361, 0.0069, 0.6923], ["Ga", 0.4915, 0.1751, 0.6724], ["O", 0.4696, 0.3502, 0.9061], ["O", 0.1118, 0.6686, 0.7507], ["O", 0.9777, 0.6642, 0.8514], ["O", 0.8227, 0.1025, 0.8685], ["O", 0.0205, 0.0166, 0.9645], ["Ga", 0.5323, 0.661, 0.772], ["O", 0.6747, 0.8446, 0.9654], ["Ga", 0.3181, 0.8284, 0.6746], ["Ga", 0.1596, 0.0023, 0.6973], ["O", 0.6776, 0.1457, 0.9066], ["O", 0.8185, 0.4215, 0.7495], ["O", 0.8146, 0.1386, 0.6498], ["O", 0.0518, 0.3865, 0.7869], ["O", 0.1538, 0.3316, 0.6475], ["O", 0.6338, 0.6549, 0.6954], ["O", 0.2659, 0.4732, 0.9139], ["O", 0.3894, 0.6562, 0.8515], ["Ga", 0.6562, 0.1664, 0.9455], ["O", 0.7209, 0.4309, 0.8736], ["O", 0.0888, 0.2567, 0.8415], ["O", 0.4775, 0.3415, 0.695], ["O", 0.1772, 0.8654, 0.9625], ["O", 0.8566, 0.338, 0.8395], ["O", 0.9858, 0.7617, 0.9117], ["Ga", 0.5342, 0.0981, 0.7392], ["O", 0.4871, 0.8351, 0.6923], ["O", 0.1502, 0.1664, 0.6917], ["O", 0.8272, 0.6517, 0.6472], ["O", 0.2341, 0.7358, 0.8942], ["O", 0.1651, 0.8228, 0.6469], ["O", 0.8086, 0.9821, 0.6988], ["Ga", 0.3414, 0.6386, 0.8927], ["Ga", 0.8207, 0.4917, 0.8337], ["Ga", 0.1351, 0.483, 0.6782], ["O", 0.0056, 0.8111, 0.6952], ["Ga", 0.2685, 0.0382, 0.7675], ["O", 0.9736, 0.3214, 0.6969], ["Ga", 0.481, 0.6642, 0.6742], ["Ga", 0.3332, 0.3472, 0.9389], ["Si", 0.331, 0.9058, 0.8818], ["Ga", 0.8174, 0.3457, 0.7095], ["Ga", 0.7434, 0.5332, 0.7692]]}, "structure_after_r2scan": {"lattice_angstrom": [[9.228, 5.328, 0.0], [-9.228, 5.328, 0.0], [0.0, 0.0, 44.862]], "sites_fractional": [["Si", 0.998, 0.4961, 0.6106], ["Si", 0.1635, 0.8293, 0.6108], ["Si", 0.9948, 0.9978, 0.6123], ["Si", 0.1613, 0.3294, 0.6108], ["Si", 0.3304, 0.6659, 0.6101], ["Si", 0.3303, 0.1669, 0.6107], ["Si", 0.4973, 0.4974, 0.6103], ["Si", 0.6609, 0.8285, 0.6107], ["Si", 0.497, 0.9984, 0.6108], ["Si", 0.6611, 0.331, 0.6116], ["Si", 0.8303, 0.6626, 0.6109], ["Si", 0.8262, 0.1571, 0.6127], ["C", 0.1637, 0.6636, 0.5962], ["C", 0.3304, 0.9988, 0.5976], ["C", 0.1632, 0.1643, 0.5972], ["C", 0.33, 0.4976, 0.5973], ["C", 0.4969, 0.8326, 0.5965], ["C", 0.4973, 0.3319, 0.5964], ["C", 0.6641, 0.6639, 0.5971], ["C", 0.8282, 0.9953, 0.5971], ["C", 0.6644, 0.1653, 0.5981], ["C", 0.8302, 0.4958, 0.5972], ["C", 0.9971, 0.8313, 0.5979], ["C", 0.9936, 0.3267, 0.5979], ["Si", 0.1662, 0.6662, 0.5546], ["Si", 0.3328, 0.9997, 0.555], ["Si", 0.1661, 0.1662, 0.555], ["Si", 0.3327, 0.4993, 0.5549], ["Si", 0.4995, 0.8336, 0.5546], ["Si", 0.4996, 0.3333, 0.5546], ["Si", 0.6665, 0.6663, 0.5548], ["Si", 0.8324, 0.9992, 0.5551], ["Si", 0.6668, 0.1666, 0.5553], ["Si", 0.8326, 0.4989, 0.555], ["Si", 0.9994, 0.8331, 0.5553], ["Si", 0.9983, 0.3315, 0.5552], ["C", 0.1667, 0.5, 0.5408], ["C", 0.3333, 0.8333, 0.5408], ["C", 0.1667, 1.0, 0.5408], ["C", 0.3333, 0.3333, 0.5408], ["C", 0.5, 0.6667, 0.5408], ["C", 0.5, 0.1667, 0.5408], ["C", 0.6667, 0.5, 0.5408], ["C", 0.8333, 0.8333, 0.5408], ["C", 0.6667, 1.0, 0.5408], ["C", 0.8333, 0.3333, 0.5408], ["C", 0.0, 0.6667, 0.5408], ["C", 0.0, 0.1667, 0.5408], ["Si", 0.1667, 0.5, 0.4986], ["Si", 0.3333, 0.8333, 0.4986], ["Si", 0.1667, 1.0, 0.4986], ["Si", 0.3333, 0.3333, 0.4986], ["Si", 0.5, 0.6667, 0.4986], ["Si", 0.5, 0.1667, 0.4986], ["Si", 0.6667, 0.5, 0.4986], ["Si", 0.8333, 0.8333, 0.4986], ["Si", 0.6667, 1.0, 0.4986], ["Si", 0.8333, 0.3333, 0.4986], ["Si", 0.0, 0.6667, 0.4986], ["Si", 0.0, 0.1667, 0.4986], ["C", 0.1667, 0.6667, 0.4846], ["C", 0.3333, 0.0, 0.4846], ["C", 0.1667, 0.1667, 0.4846], ["C", 0.3333, 0.5, 0.4846], ["C", 0.5, 0.8333, 0.4846], ["C", 0.5, 0.3333, 0.4846], ["C", 0.6667, 0.6667, 0.4846], ["C", 0.8333, 0.0, 0.4846], ["C", 0.6667, 0.1667, 0.4846], ["C", 0.8333, 0.5, 0.4846], ["C", 0.0, 0.8333, 0.4846], ["C", 0.0, 0.3333, 0.4846], ["Si", 0.1667, 0.6667, 0.4425], ["Si", 0.3333, 0.0, 0.4425], ["Si", 0.1667, 0.1667, 0.4425], ["Si", 0.3333, 0.5, 0.4425], ["Si", 0.5, 0.8333, 0.4425], ["Si", 0.5, 0.3333, 0.4425], ["Si", 0.6667, 0.6667, 0.4425], ["Si", 0.8333, 0.0, 0.4425], ["Si", 0.6667, 0.1667, 0.4425], ["Si", 0.8333, 0.5, 0.4425], ["Si", 0.0, 0.8333, 0.4425], ["Si", 0.0, 0.3333, 0.4425], ["C", 1.0, 0.5, 0.4286], ["C", 0.1667, 0.8333, 0.4286], ["C", 0.0, 0.0, 0.4286], ["C", 0.1667, 0.3333, 0.4286], ["C", 0.3333, 0.6667, 0.4286], ["C", 0.3333, 0.1667, 0.4286], ["C", 0.5, 0.5, 0.4286], ["C", 0.6667, 0.8333, 0.4286], ["C", 0.5, 1.0, 0.4286], ["C", 0.6667, 0.3333, 0.4286], ["C", 0.8333, 0.6667, 0.4286], ["C", 0.8333, 0.1667, 0.4286], ["Si", 1.0, 0.5, 0.3864], ["Si", 0.1667, 0.8333, 0.3864], ["Si", 0.0, 0.0, 0.3864], ["Si", 0.1667, 0.3333, 0.3864], ["Si", 0.3333, 0.6667, 0.3864], ["Si", 0.3333, 0.1667, 0.3864], ["Si", 0.5, 0.5, 0.3864], ["Si", 0.6667, 0.8333, 0.3864], ["Si", 0.5, 1.0, 0.3864], ["Si", 0.6667, 0.3333, 0.3864], ["Si", 0.8333, 0.6667, 0.3864], ["Si", 0.8333, 0.1667, 0.3864], ["C", 0.1667, 0.6667, 0.3723], ["C", 0.3333, 0.0, 0.3723], ["C", 0.1667, 0.1667, 0.3723], ["C", 0.3333, 0.5, 0.3723], ["C", 0.5, 0.8333, 0.3723], ["C", 0.5, 0.3333, 0.3723], ["C", 0.6667, 0.6667, 0.3723], ["C", 0.8333, 0.0, 0.3723], ["C", 0.6667, 0.1667, 0.3723], ["C", 0.8333, 0.5, 0.3723], ["C", 0.0, 0.8333, 0.3723], ["C", 0.0, 0.3333, 0.3723], ["H", 0.1667, 0.6667, 0.3485], ["H", 0.3333, 0.0, 0.3485], ["H", 0.1667, 0.1667, 0.3485], ["H", 0.3333, 0.5, 0.3485], ["H", 0.5, 0.8333, 0.3485], ["H", 0.5, 0.3333, 0.3485], ["H", 0.6667, 0.6667, 0.3485], ["H", 0.8333, 0.0, 0.3485], ["H", 0.6667, 0.1667, 0.3485], ["H", 0.8333, 0.5, 0.3485], ["H", 0.0, 0.8333, 0.3485], ["H", 0.0, 0.3333, 0.3485], ["Si", 0.0058, 0.4982, 0.9965], ["Si", 0.1699, 0.8385, 0.9989], ["Si", 0.0058, 0.0029, 0.0017], ["Si", 0.1692, 0.3338, 0.0005], ["Si", 0.3362, 0.67, 0.9996], ["Si", 0.3391, 0.1718, 0.0016], ["Si", 0.4993, 0.5017, 0.9997], ["Si", 0.6705, 0.8387, 0.0015], ["Si", 0.502, 0.0021, 0.9998], ["Si", 0.6712, 0.3363, 0.9989], ["Si", 0.836, 0.6726, 0.9977], ["Si", 0.8334, 0.1665, 0.0013], ["C", 0.1681, 0.6689, 0.012], ["C", 0.336, 0.0028, 0.0141], ["C", 0.1708, 0.1692, 0.015], ["C", 0.3342, 0.5016, 0.0142], ["C", 0.5024, 0.836, 0.0144], ["C", 0.5053, 0.3388, 0.0135], ["C", 0.6678, 0.6681, 0.0131], ["C", 0.8379, 0.0025, 0.0146], ["C", 0.6689, 0.1694, 0.0144], ["C", 0.8392, 0.5051, 0.0111], ["C", 0.0016, 0.8343, 0.0138], ["C", 0.0017, 0.3331, 0.0135], ["Si", 0.1664, 0.6669, 0.0551], ["Si", 0.3337, 0.0001, 0.056], ["Si", 0.1673, 0.1671, 0.0566], ["Si", 0.3334, 0.5002, 0.0561], ["Si", 0.5, 0.8337, 0.0562], ["Si", 0.5011, 0.3346, 0.056], ["Si", 0.6665, 0.6662, 0.0558], ["Si", 0.8341, 0.0004, 0.0566], ["Si", 0.6669, 0.1672, 0.0561], ["Si", 0.835, 0.5013, 0.0547], ["Si", 0.0, 0.8327, 0.0559], ["Si", 0.0002, 0.3336, 0.0558], ["C", 0.1667, 0.5, 0.07], ["C", 0.3333, 0.8333, 0.07], ["C", 0.1667, 1.0, 0.07], ["C", 0.3333, 0.3333, 0.07], ["C", 0.5, 0.6667, 0.07], ["C", 0.5, 0.1667, 0.07], ["C", 0.6667, 0.5, 0.07], ["C", 0.8333, 0.8333, 0.07], ["C", 0.6667, 1.0, 0.07], ["C", 0.8333, 0.3333, 0.07], ["C", 0.0, 0.6667, 0.07], ["C", 0.0, 0.1667, 0.07], ["Si", 0.1667, 0.5, 0.1122], ["Si", 0.3333, 0.8333, 0.1122], ["Si", 0.1667, 1.0, 0.1122], ["Si", 0.3333, 0.3333, 0.1122], ["Si", 0.5, 0.6667, 0.1122], ["Si", 0.5, 0.1667, 0.1122], ["Si", 0.6667, 0.5, 0.1122], ["Si", 0.8333, 0.8333, 0.1122], ["Si", 0.6667, 1.0, 0.1122], ["Si", 0.8333, 0.3333, 0.1122], ["Si", 0.0, 0.6667, 0.1122], ["Si", 0.0, 0.1667, 0.1122], ["C", 0.1667, 0.6667, 0.1263], ["C", 0.3333, 0.0, 0.1263], ["C", 0.1667, 0.1667, 0.1263], ["C", 0.3333, 0.5, 0.1263], ["C", 0.5, 0.8333, 0.1263], ["C", 0.5, 0.3333, 0.1263], ["C", 0.6667, 0.6667, 0.1263], ["C", 0.8333, 0.0, 0.1263], ["C", 0.6667, 0.1667, 0.1263], ["C", 0.8333, 0.5, 0.1263], ["C", 0.0, 0.8333, 0.1263], ["C", 0.0, 0.3333, 0.1263], ["Si", 0.1667, 0.6667, 0.1684], ["Si", 0.3333, 0.0, 0.1684], ["Si", 0.1667, 0.1667, 0.1684], ["Si", 0.3333, 0.5, 0.1684], ["Si", 0.5, 0.8333, 0.1684], ["Si", 0.5, 0.3333, 0.1684], ["Si", 0.6667, 0.6667, 0.1684], ["Si", 0.8333, 0.0, 0.1684], ["Si", 0.6667, 0.1667, 0.1684], ["Si", 0.8333, 0.5, 0.1684], ["Si", 0.0, 0.8333, 0.1684], ["Si", 0.0, 0.3333, 0.1684], ["C", 1.0, 0.5, 0.1823], ["C", 0.1667, 0.8333, 0.1823], ["C", 0.0, 0.0, 0.1823], ["C", 0.1667, 0.3333, 0.1823], ["C", 0.3333, 0.6667, 0.1823], ["C", 0.3333, 0.1667, 0.1823], ["C", 0.5, 0.5, 0.1823], ["C", 0.6667, 0.8333, 0.1823], ["C", 0.5, 1.0, 0.1823], ["C", 0.6667, 0.3333, 0.1823], ["C", 0.8333, 0.6667, 0.1823], ["C", 0.8333, 0.1667, 0.1823], ["Si", 1.0, 0.5, 0.2245], ["Si", 0.1667, 0.8333, 0.2245], ["Si", 0.0, 0.0, 0.2245], ["Si", 0.1667, 0.3333, 0.2245], ["Si", 0.3333, 0.6667, 0.2245], ["Si", 0.3333, 0.1667, 0.2245], ["Si", 0.5, 0.5, 0.2245], ["Si", 0.6667, 0.8333, 0.2245], ["Si", 0.5, 1.0, 0.2245], ["Si", 0.6667, 0.3333, 0.2245], ["Si", 0.8333, 0.6667, 0.2245], ["Si", 0.8333, 0.1667, 0.2245], ["C", 0.1667, 0.6667, 0.2386], ["C", 0.3333, 0.0, 0.2386], ["C", 0.1667, 0.1667, 0.2386], ["C", 0.3333, 0.5, 0.2386], ["C", 0.5, 0.8333, 0.2386], ["C", 0.5, 0.3333, 0.2386], ["C", 0.6667, 0.6667, 0.2386], ["C", 0.8333, 0.0, 0.2386], ["C", 0.6667, 0.1667, 0.2386], ["C", 0.8333, 0.5, 0.2386], ["C", 0.0, 0.8333, 0.2386], ["C", 0.0, 0.3333, 0.2386], ["H", 0.1667, 0.6667, 0.2624], ["H", 0.3333, 0.0, 0.2624], ["H", 0.1667, 0.1667, 0.2624], ["H", 0.3333, 0.5, 0.2624], ["H", 0.5, 0.8333, 0.2624], ["H", 0.5, 0.3333, 0.2624], ["H", 0.6667, 0.6667, 0.2624], ["H", 0.8333, 0.0, 0.2624], ["H", 0.6667, 0.1667, 0.2624], ["H", 0.8333, 0.5, 0.2624], ["H", 0.0, 0.8333, 0.2624], ["H", 0.0, 0.3333, 0.2624], ["O", 0.63, 0.1643, 0.701], ["Si", 0.5424, 0.6366, 0.844], ["O", 0.1544, 0.6538, 0.6915], ["Ga", 0.6659, 0.5038, 0.6735], ["O", 0.8331, 0.877, 0.9161], ["O", 0.2037, 0.153, 0.9173], ["Ga", 0.3076, 0.3193, 0.6729], ["Ga", 0.5156, 0.6924, 0.948], ["O", 0.3662, 0.9113, 0.7561], ["Ga", 0.7633, 0.791, 0.7201], ["Ga", 0.9687, 0.125, 0.6766], ["O", 0.8319, 0.6924, 0.9612], ["Ga", 0.9405, 0.2208, 0.8196], ["Ga", 0.6935, 0.9647, 0.7801], ["O", 0.3501, 0.6729, 0.9635], ["O", 0.2807, 0.8835, 0.8492], ["O", 0.6563, 0.4046, 0.8082], ["Ga", 0.8259, 0.2555, 0.8827], ["Ga", 0.6655, 0.8961, 0.8831], ["Ga", 0.2978, 0.7261, 0.7686], ["O", 0.3404, 0.1812, 0.6475], ["O", 0.3403, 0.5776, 0.766], ["O", 0.4385, 0.1746, 0.7534], ["Ga", 0.0742, 0.3842, 0.9337], ["O", 0.4974, 0.9072, 0.8697], ["Ga", 0.3187, 0.151, 0.8857], ["O", 0.3379, 0.0037, 0.9042], ["O", 0.6665, 0.8068, 0.7544], ["O", 0.6405, 0.8171, 0.6471], ["Si", 0.8388, 0.7269, 0.9256], ["O", 0.5646, 0.4873, 0.7569], ["Ga", 0.4282, 0.3278, 0.7354], ["O", 0.8391, 0.691, 0.7469], ["Ga", 0.1136, 0.7797, 0.8243], ["O", 0.0176, 0.4795, 0.9607], ["O", 0.989, 0.0043, 0.6479], ["O", 0.2282, 0.7113, 0.8072], ["O", 0.5177, 0.8326, 0.7994], ["O", 0.985, 0.4315, 0.8993], ["O", 0.9787, 0.1902, 0.9161], ["O", 0.2966, 0.29, 0.802], ["O", 0.1277, 0.9462, 0.7405], ["O", 0.3153, 0.4889, 0.6898], ["O", 0.5326, 0.4962, 0.8613], ["O", 0.6779, 0.7841, 0.8535], ["Ga", 0.0228, 0.7438, 0.7348], ["Ga", 0.1867, 0.1267, 0.8294], ["Ga", 0.9846, 0.4762, 0.7719], ["O", 0.8232, 0.4982, 0.693], ["Si", 0.6115, 0.4561, 0.8893], ["O", 0.8195, 0.1489, 0.964], ["Ga", 0.1929, 0.016, 0.9445], ["O", 0.6719, 0.3274, 0.9628], ["Ga", 0.6596, 0.9683, 0.6733], ["O", 0.3383, 0.1823, 0.9647], ["O", 0.5078, 0.0076, 0.9637], ["O", 0.6413, 0.3279, 0.6485], ["O", 0.0065, 0.5002, 0.6471], ["O", 0.5354, 0.577, 0.8106], ["O", 0.3339, 0.671, 0.6468], ["O", 0.4985, 0.498, 0.6477], ["Ga", 0.0127, 0.1144, 0.88], ["Ga", 0.478, 0.3653, 0.8209], ["O", 0.3798, 0.2059, 0.8467], ["O", 0.2486, 0.2934, 0.7421], ["Ga", 0.2237, 0.3734, 0.7744], ["O", 0.8549, 0.0478, 0.8022], ["O", 0.6922, 0.5951, 0.9108], ["O", 0.4878, 0.5058, 0.9617], ["O", 0.1182, 0.0286, 0.8667], ["Ga", 0.4006, 0.806, 0.8308], ["O", 0.5236, 0.7384, 0.9085], ["Ga", 0.9904, 0.6508, 0.67], ["O", 0.6854, 0.0964, 0.7571], ["Ga", 0.0245, 0.6175, 0.8913], ["O", 0.4985, 0.0031, 0.6482], ["O", 0.1738, 0.3276, 0.9637], ["O", 0.9155, 0.5688, 0.7971], ["Ga", 0.8769, 0.0308, 0.9428], ["O", 0.165, 0.9627, 0.8046], ["O", 0.3354, 0.9971, 0.693], ["Ga", 0.4895, 0.1645, 0.6719], ["O", 0.4703, 0.3294, 0.9067], ["O", 0.1089, 0.6437, 0.7511], ["O", 0.986, 0.641, 0.8514], ["O", 0.8208, 0.0703, 0.8712], ["O", 0.0141, 0.0094, 0.9646], ["Ga", 0.5339, 0.6368, 0.7714], ["O", 0.6789, 0.847, 0.9646], ["Ga", 0.3179, 0.8201, 0.6741], ["Ga", 0.1575, 0.9902, 0.6983], ["O", 0.675, 0.1499, 0.907], ["O", 0.8173, 0.3975, 0.7489], ["O", 0.8127, 0.1311, 0.6501], ["O", 0.0524, 0.3627, 0.7879], ["O", 0.1552, 0.3271, 0.6478], ["O", 0.6346, 0.643, 0.6955], ["O", 0.2626, 0.4494, 0.9139], ["O", 0.3864, 0.6313, 0.8514], ["Ga", 0.6534, 0.1657, 0.9456], ["O", 0.7227, 0.4178, 0.8729], ["O", 0.0848, 0.2263, 0.8437], ["O", 0.4769, 0.3277, 0.695], ["O", 0.1716, 0.8573, 0.9627], ["O", 0.8574, 0.3116, 0.8412], ["O", 0.982, 0.7373, 0.9115], ["Ga", 0.5307, 0.0732, 0.7378], ["O", 0.4869, 0.8267, 0.6924], ["O", 0.1493, 0.1549, 0.6922], ["O", 0.8269, 0.6458, 0.6474], ["O", 0.2398, 0.717, 0.8947], ["O", 0.1636, 0.8168, 0.6473], ["O", 0.8091, 0.97, 0.6991], ["Ga", 0.3407, 0.614, 0.8927], ["Ga", 0.8206, 0.4656, 0.8342], ["Ga", 0.137, 0.4763, 0.6774], ["O", 0.0004, 0.7996, 0.696], ["Ga", 0.2698, 0.0144, 0.7681], ["O", 0.9757, 0.3122, 0.6963], ["Ga", 0.4826, 0.6555, 0.674], ["Ga", 0.3325, 0.3356, 0.9387], ["Si", 0.3431, 0.8879, 0.8826], ["Ga", 0.8173, 0.3329, 0.7083], ["Ga", 0.7447, 0.5092, 0.7695]]}, "definitions": "The barrier for holes is the channel's valence edge less the insulator's, and that for electrons is the insulator's conduction edge less the channel's. By our own rule, the glass's valence edge passes over one filled level for every 20 anions, which in oxides usually puts it 0.2 to 0.7 eV under the highest, and with nitrogen can put it further. Its conduction edge passes over up to as many empty levels that are spread over fewer than ten atoms.", "run_times": ["r²SCAN and HSE06 on the channel's crystal (8 atoms): 8 s on 16 vCPUs (Intel Xeon).", "melt, quench and vibrations of the glass with PET-MAD, 6 runs (125 atoms): 2,671 to 3,158 s each on 4 vCPUs (AMD EPYC).", "r²SCAN relaxation of the glass in the DFT code, 6 runs (125 atoms): 157 to 601 s each on 16 vCPUs (AMD EPYC, Intel Xeon).", "levels of the glass in the DFT code, once with HSE06 and twice with dielectric-dependent PBE0, 6 runs (125 atoms): 372 to 672 s each on 16 vCPUs (AMD EPYC).", "melt and quench of the insulator on the channel with PET-MAD, 10 runs (292 atoms): 791 to 5,777 s each on 16 vCPUs (AMD EPYC, Intel Xeon).", "r²SCAN relaxation of the stack in the DFT code, 10 runs (388 atoms): 163 to 509 s each on 16 vCPUs (AMD EPYC, Intel Xeon)."]}